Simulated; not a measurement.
{"formula": "PbCdZnO4", "space_group": "Imma", "property": "orbital make-up of the electronic states", "method": {"name": "r²SCAN, with Löwdin's projections of the states", "program": "our DFT code", "known_error": "In our tests on 61 crystals, our DFT code and VASP agreed within 0.05 eV on a centre and 1 point on a share nine times in ten, but another choice of orbitals often changes a share by 10 to 60% of itself, and typically moves a centre by 0.1 eV, or by 0.3 for an early metal's d and 0.7 for a metal's p."}, "notes": ["Our DFT code projects the states on free atoms' orbitals, made orthogonal by Löwdin's method, and our own script averages over energy, so counts and shares are approximate.", "A shell's centre is the mean energy of the middle 80% of its filled states, over all its element's atoms, and its marks are the means around their 10% and 90% points. Its count includes its share of the bonds, so a formally empty shell has one too.", "What a shell has below the lowest energy that is counted, as in the 2s bands of N, O and F, is left out, so its count can be short.", "In our tests against measurement (in arXiv:1505.05245 and arXiv:2007.11150), r²SCAN put the d states of Zn and Cd 1.6 to 3.2 eV too high.", "The shares of the highest filled and the lowest empty state are means over any states that are degenerate with them. Those within 0.3 eV can differ, since a flatter band nearby can outweigh that state.", "These states are calculated without spin–orbit coupling, which would split Pb 6p.", "The remaining notes are on the crystal's structure and ground state.", "The gap of an oxide of Zn, Cd, In or tetravalent Sn in r²SCAN is often half the real one."], "caution": "Some of these results are doubtful; see the notes after them.", "values": {"filled_shells": {"Pb 6s": {"electrons_per_atom": 1.0, "centre_eV": -7.28, "lower_mark_eV": -8.0, "upper_mark_eV": -5.0}, "Pb 6p": {"electrons_per_atom": 0.9, "centre_eV": -3.7, "lower_mark_eV": -6.1, "upper_mark_eV": -2.0}, "Cd 4d": {"electrons_per_atom": 9.9, "centre_eV": -6.43, "lower_mark_eV": -7.0, "upper_mark_eV": -4.4}, "Zn 3d": {"electrons_per_atom": 9.9, "centre_eV": -4.69, "lower_mark_eV": -5.3, "upper_mark_eV": -2.7}, "O 2p": {"electrons_per_atom": 5.1, "centre_eV": -2.42, "lower_mark_eV": -5.8, "upper_mark_eV": -0.6}}, "shares_within_0.3_eV_of_the_valence_band_top_percent": {"O 2p": 87, "Cd 4d": 9, "Zn 3d": 3, "the rest": 1}, "shares_within_0.3_eV_of_the_conduction_band_bottom_percent": {"O 2p": 32, "Pb 6s": 18, "Zn 3d": 1, "the rest": 47}, "shares_of_the_highest_filled_state_percent": {"O 2p": 89, "Cd 4d": 9, "Zn 3d": 2, "the rest": 1}, "shares_of_the_lowest_empty_state_percent": {"O 2p": 26, "Pb 6s": 18, "Zn 3d": 1, "the rest": 54}}, "structure": {"cell": {"a": 6.284, "b": 6.617, "c": 9.07}, "sites": [["Pb", "4a", 0, 0, 0], ["Cd", "4c", 0.25, 0.25, 0.25], ["Zn", "4e", 0, 0.25, 0.642], ["O", "8h", 0, 0, 0.236], ["O", "8i", 0.2405, 0.25, 0.995]], "relaxed_in": "r²SCAN", "starting_structure": "a calculated one from the Alexandria database"}, "ground_state": {"method": "r²SCAN", "program": "our DFT code", "energy_above_hull_meV_per_atom": 58, "magnetic_order": "none"}, "notes_on_the_results": {"notes": ["Energies are from the valence-band top, and states are counted down to −12 eV, or −17 for Pb 6s, Cd 4d and Zn 3d. A shell may have gaps between its marks, so its centre is a mean and needn't be a level. Weight in a distant band can pull a mark far out, and the centre too.", "The rest of the states lies in shells that aren't named, such as most elements' outer s, or in no orbital, as between the atoms. At the conduction-band bottom it is so large that the named shells are a poor description. Most metals' empty p shells aren't projected on, so their neighbours' counts and shares take in part of that weight."]}, "run_times": {"this_property": ["Our DFT code, r²SCAN single point with density of states (14 atoms, 6×6×6 k-mesh, 11×11×11 k-mesh for the density of states): 36 s on 16 vCPUs (Intel Xeon)."]}}